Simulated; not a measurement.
{"formula": "VRh2Cu", "space_group": "P4/mmm", "property": "magnetic ground state among collinear orders", "method": {"name": "r²SCAN", "program": "dft", "known_error": "On metals of V to Ni other than oxides and halides in our tests, it told rightly whether a magnet has a net moment or is an antiferromagnet in 82 of 96, made strong magnets' net moments 14% too large on average, and gave moments to 13 of 22 that have no magnetic order. Its competing phases and elements may have used any of our builds. Put on one zero, their energies agreed within 0.13 meV per atom in nine of ten, but about one magnetic run in fifty ended in another state."}, "values": {"magnetic_order": "none", "kind_of_order_is_decided_in_this_method": true, "net_moment_μB_per_formula_unit": 0.0}, "structure": {"cell": {"a": 3.049, "c": 5.625}, "sites": [["V", "1a", 0, 0, 0], ["Rh", "2h", 0.5, 0.5, 0.2455], ["Cu", "1b", 0, 0, 0.5]], "relaxed_in": "r²SCAN", "starting_structure": "a calculated one from the Alexandria database"}, "ground_state": {"method": "r²SCAN", "program": "dft", "energy_above_hull_meV_per_atom": 36}, "notes_on_the_results": {"notes": ["The crystal lies 36 meV per atom above another structure of this formula, one from Alexandria in space group Pmmn.", "No lower state came from starting with parallel or opposed spins. The first, coarse run had moments, which died in the relaxation."]}}